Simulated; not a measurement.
{"formula": "LaRhBi2", "space_group": "C2/c", "property": "Bader charges", "method": {"name": "r²SCAN+rVV10, with Bader's analysis of the density", "program": "our DFT code", "known_error": "In our tests on over 100 crystals, our DFT code's and VASP's mean charges of an element differed by 0.01 e in the median, and by about 0.3 e at most, in perchlorates, where our DFT code's match a calculation with all the electrons."}, "notes": ["A Bader charge is not an oxidation state: in a salt it's usually smaller, and in an alloy it also counts how the atoms share the space.", "Our own script averages the atoms' charges, and gives any maximum of the density on a bond between two like atoms of a non-metal or metalloid to those atoms.", "Electrons between the atoms, as in an electride, count as an atom's unless the density has a maximum there.", "The values leave out spin–orbit coupling."], "caution": "The crystal's structure or ground state is in some doubt; see the notes after the results.", "structure": {"cell": {"a": 6.038, "b": 13.083, "c": 6.157, "beta": 118.87}, "sites": [["La", "4e", 0, 0.1458, 0.25], ["Rh", "4e", 0, 0.7313, 0.25], ["Bi", "8f", 0.1842, 0.3981, 0.1294]], "relaxed_in": "r²SCAN+rVV10", "starting_structure": "a calculated one from the Alexandria database"}, "values": {"mean_charges_e": {"La": 1.49, "Rh": -0.87, "Bi": -0.31}, "mean_basin_volumes_Å3": {"La": 24.0, "Rh": 21.7, "Bi": 30.4}}, "ground_state": {"method": "r²SCAN+rVV10", "program": "our DFT code", "energy_above_hull_meV_per_atom": 50, "magnetic_order": "none"}, "notes_on_the_results": {"notes": ["The remaining notes are on the crystal's structure and ground state.", "Another structure of this formula, one from Alexandria in space group P4/nmm, lies 30 meV per atom below the crystal."]}, "run_times": {"this_property": ["Our DFT code, r²SCAN+rVV10 single point with Bader charges (8 atoms, 480 k-points): 24 s on 16 vCPUs (Intel Xeon)."]}}